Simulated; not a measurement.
{"formula": "Mg3ZnO4", "space_group": "P-43m", "property": "point defect", "of": {"defect": "Al on Mg's site"}, "method": {"name": "HSE06 supercell at one k-point, with the atoms held where r²SCAN left them after a search in PBEsol, and corrected for its size", "program": "VASP 6.6.1, with our DFT code for the band gap and the permittivities, and pydefect 0.10.1 for the correction"}, "notes": ["Charges from +1 to −1 were calculated, in a supercell of 72 atoms whose images lie 10.2 Å apart. There, at one mean-value k-point, away from Γ, VASP relaxed nine defect structures with PBEsol, and then, with r²SCAN, the best at each charge that the defect held. A relaxation stops, often at its first step in the second functional, once it is predicted to gain under 4 meV more in the first or 8 meV in the second, and that gain is counted. One that runs out of steps may have up to 50 meV left. The size correction (after Kumagai and Oba) uses a static permittivity of 6.3.", "Only the nearest neighbours are listed, so longer bonds may be left out.", "The remaining notes are on the crystal's structure and ground state.", "The gap in r²SCAN is typically 20 to 30% too narrow, by our tests."], "caution": "Some of these results are doubtful; see the notes after them.", "structure": {"cell": {"a": 4.557}, "sites": [["Mg", "3c", 0, 0.5, 0.5], ["Zn", "1a", 0, 0, 0], ["O", "4e", 0.2518, 0.2518, 0.2518]], "relaxed_in": "r²SCAN", "starting_structure": "a calculated one from the Alexandria database"}, "values": {"host_band_gap_eV": 4.45, "stable_charges": [1, 0], "further_charges_may_be_stable": true, "transition_levels": [{"charges": "+1/0", "above_valence_band_eV": 4.33, "below_conduction_band_eV": 0.12, "kind": "shallow donor"}]}, "ground_state": {"method": "r²SCAN", "program": "our DFT code", "energy_above_hull_meV_per_atom": 107, "magnetic_order": "none"}, "notes_on_the_results": {"notes": ["VASP then ran HSE06 on two of the defect's structures and on the perfect cell, with the atoms held. Those are the states that were stable in r²SCAN or might become so, and the hybrid hasn't tested any other charge. The valence-band top is the perfect cell's highest level, moved by r²SCAN's step from its k-point to the true top, and the gap of 4.5 eV is HSE06's by our DFT code.", "As the Fermi level rises through the gap, the defect's charge goes from +1 to 0. (+1/0) is shallow: no deeper state of its electron was found, and a hydrogen-like model with a calculated band mass of 0.33 free-electron masses binds it by roughly 0.12 eV. No negative state was found to be stable in the gap.", "Counting from the valence-band top, the study from r²SCAN's energies, in the same gap, has (+1/0) shallow, about 0.12 eV from the conduction-band bottom by a hydrogen-like model.", "At a charge of +1, it has 4 O at 1.80 Å, where Mg had 4 O at 1.97 Å.", "In HSE06 some of the charge is in a band at a charge of 0, so that state is left out.", "At a charge of −1 the extra electrons spread widely from each of the search's usual starting structures that settled in PBEsol, whose conduction band lies too low. So three distorted starting structures were relaxed again at a k-point where that band lies 0.90 eV higher. None gave a settled structure with those electrons localised in the gap. A DX centre isn't ruled out.", "These further numbers aren't settled. A state at a charge of 0 isn't counted, since some of the charge is in a band. If it is counted, then by HSE06's own states, at +1 and 0, (+1/0) lies 0.18 eV inside the conduction band. The energy of so spread an electron depends on the cell. At its one k-point, the perfect crystal's lowest empty level lies 0.75 eV above the conduction-band bottom, and the electron gains up to 0.15 eV by exchange with itself.", "A shallow level's depth isn't the hybrid's own, since the model takes its mass and permittivity from the study in r²SCAN. HSE06 often makes so wide a gap too narrow, by a few tenths of an eV or, in the widest, by over 2 eV, so levels may lie further from one edge or both than is given, and one just inside the true gap may be missed.", "The remaining notes are on the crystal's structure and ground state.", "Another structure of this formula, one from the Materials Project in space group Pm-3m, lies 85 meV per atom below the crystal."], "on_the_method": {"known_error": "Twenty donors' levels were 0.13 eV from measured ones on average, but the eight deeper than 0.1 eV were 0.3 off and the worst 1.2."}}, "run_times": {"this_property": ["Our DFT code, r²SCAN single point (8 atoms, 5×5×5 k-mesh): 5 s on 4 vCPUs (AMD EPYC).", "Our DFT code, HSE06 single point with band energies (8 atoms, 54 k-points, bands at 1 k-point): 9 s on 16 vCPUs (AMD EPYC).", "Our DFT code, r²SCAN single point with band energies (8 atoms, 256 k-points, bands at 4 k-points): 7 s on 4 vCPUs (AMD EPYC).", "Our DFT code, r²SCAN DFPT Γ-point phonons, permittivity and Born charges with their ground state (8 atoms, 5×5×5 k-mesh, further k-points of its own for the field's response): 24 s on 4 vCPUs (AMD EPYC).", "pydefect, finite-size charge corrections, 9 runs: 2 to 3 s each on 4 vCPUs (AMD EPYC), summing to 22 s.", "Its runs, timed or not, include those on the perfect crystal, and the semilocal search for the defect's structures."]}}